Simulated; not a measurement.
{"formula": "Na2U2SiO8F2", "space_group": "I4_1/amd", "property": "spin–orbit splittings at the band edges", "method": {"name": "r²SCAN with spin–orbit coupling", "program": "dft", "known_error": "In our tests on 11 semiconductors with no atom heavier than tellurium, r²SCAN's split-off energies were typically 5% under the measured ones (in Carrier and Wei, arXiv:cond-mat/0403409), while its gaps are usually too narrow, and its spin splittings have had only one test against measurement (Sakano et al., arXiv:1205.3005)."}, "notes": ["The bands, and so the gap, were made self-consistent with spin–orbit coupling, with no atom moved.", "The crystal has an inversion, which with time reversal keeps every level twofold, so no band's spins are split.", "The remaining notes are on the crystal's structure and ground state.", "Where empty 5f levels set the gap, that in r²SCAN can be far narrower than a hybrid functional's, and we haven't tested it against measurement.", "With spin–orbit coupling a gap in r²SCAN is usually too narrow, so it needn't be nearer the real one than the gap without."], "structure": {"origin_choice": 2, "cell": {"a": 6.96, "c": 18.433}, "sites": [["Na", "8c", 0, 0, 0], ["U", "8e", 0, 0.25, 0.2014], ["Si", "4b", 0, 0.25, 0.375], ["O", "16h", 0, 0.0108, 0.7971], ["O", "16h", 0, 0.0732, 0.4324], ["F", "8e", 0, 0.25, 0.0815]], "relaxed_in": "r²SCAN", "starting_structure": "a measured one from the Crystallography Open Database"}, "values": {"r²SCAN_gap_without_the_coupling_eV": 2.52, "r²SCAN_gap_with_the_coupling_eV": 2.12, "valence_top_at": "Γ", "conduction_bottom_at": "Γ", "valence_spin_splitting_meV": 0, "valence_spin_splitting_coefficient_α_eV_Å": 0, "conduction_spin_splitting_meV": 0, "conduction_spin_splitting_coefficient_α_eV_Å": 0}, "ground_state": {"method": "r²SCAN", "program": "dft", "energy_above_hull_meV_per_atom": 0, "magnetic_order": "none"}, "notes_on_the_results": {"notes": ["Without the coupling, neither edge is a threefold level that lies clear of the other bands, so no split-off energy is given."]}, "run_times": {"this_property": ["r²SCAN+SOC single point with band energies (30 atoms, 32 k-points, with a search for the band edges over many further k-points): 7.9 min on 16 vCPUs (AMD EPYC)."]}}